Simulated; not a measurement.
{"formula": "Ba2SrTeO6", "space_group": "C2/m", "property": "surface energy and band edges", "of": {"face": "(1 1 -1)", "terminations": ["O, with SrTeO2 at 0.25 Å beneath it as cut", "O, with 2 Ba at 0.24 Å beneath it as cut"]}, "method": {"name": "r²SCAN on a slab, with HSE06 for the band edges that are marked so", "program": "dft", "known_error": "In our tests on ten faces, ionisation energies were on average 0.4 eV off in HSE06 and 0.8 in r²SCAN, and up to 1.1 and 1.7 too low (MgO), and seven faces' affinities 0.3 and 0.4 eV off on average, and up to 0.9 and 1.2; the surface energy is untested."}, "notes": ["The band edges are the crystal's own, and leave out the face's states in the gap, which either side may hold.", "The cut breaks 19.0 Ba–O (2.75 to 3.29 Å), 2.7 Sr–O (2.41 Å) and 2.7 Te–O (1.93 Å) bonds per nm², for the two new faces together.", "The slab's two sides differ, so its energy and stress are their means, and any pair of numbers is in the order of the terminations.", "The slab is bare and stoichiometric. A learned potential (PET-OMat) chose its cut and starting positions, from which r²SCAN relaxed it, with its middle held. A reconstruction may have been missed.", "The values leave out spin–orbit coupling.", "The remaining notes are on the crystal's structure and ground state.", "The gap in r²SCAN is typically 20 to 30% too narrow, by our tests."], "values": {"mean_surface_energy_J_per_m2": 1.01, "ionisation_energy_eV": [5.24, 4.47], "electron_affinity_eV": [0.98, 0.22], "ionisation_energy_hse06_eV": [5.95, 5.2], "electron_affinity_hse06_eV": [0.68, -0.08], "filled_surface_states_above_valence_top_eV": 0.64, "empty_surface_states_below_conduction_bottom_eV": 1.57, "mean_tensile_surface_stress_averaged_over_directions_N_per_m": 0.8, "outer_atoms_move_out_from_slab_middle_A": [{"O": -0.02}, {"O": -0.02}]}, "structure": {"cell": {"a": 10.499, "b": 6.054, "c": 6.127, "beta": 125.22}, "sites": [["Ba", "4i", 0.2482, 0, 0.7448], ["Sr", "2a", 0, 0, 0], ["Te", "2d", 0, 0.5, 0.5], ["O", "4i", 0.2786, 0, 0.2214], ["O", "8j", 0.0307, 0.2746, 0.3108]], "relaxed_in": "r²SCAN", "starting_structure": "a calculated one from the Open Quantum Materials Database", "slab": {"atoms": 50, "thickness_A": 21.5, "surface_cell": {"a": 6.06, "b": 6.1, "gamma": 89.8}}}, "ground_state": {"method": "r²SCAN", "program": "dft", "energy_above_hull_meV_per_atom": 0, "magnetic_order": "none"}, "run_times": {"this_property": ["The learned potential PET-OMat, first guess at the structure, which DFT may not use (10 atoms): 8 s on 4 vCPUs (AMD EPYC).", "The learned potential PET-OMat, screening and relaxations of candidate slabs, 3 runs (at most 128 atoms): from 2.4 min (1 face) to 8.3 min (12 faces) on 16 vCPUs (AMD EPYC), summing to 14 min.", "r²SCAN single point, 12 runs: from 14 s (60 atoms, 4 k-points, cell with vacuum) to 4.5 min (100 atoms, 45 k-points, cell with vacuum) on 16 vCPUs, summing to 11 min.", "r²SCAN single point, 5 runs: from 7 s (20 atoms, 40 k-points) to 42 s (30 atoms, 4 k-points, cell with vacuum) on 4 vCPUs, summing to 81 s.", "r²SCAN relaxation in a fixed cell, 6 runs (cell with vacuum): from 16 s (30 atoms, 9 k-points, 5 steps) to 49 s (80 atoms, 6 k-points, 7 steps) on 16 vCPUs, summing to 3.5 min.", "r²SCAN single point with band energies, 3 runs (cell with vacuum): from 45 s (50 atoms, 16 k-points, bands at 20 k-points) to 2.1 min (80 atoms, 8 k-points, bands at 17 k-points) on 16 vCPUs, summing to 4.5 min.", "r²SCAN single point with band energies, 2 runs (10 atoms, bands at 1 k-point): 5 s (3×3×3 k-mesh) and 7 s (48 k-points) on 4 vCPUs.", "HSE06 single point with band energies (10 atoms, 3×3×3 k-mesh, bands at 5 k-points): 5 s on 16 vCPUs (AMD EPYC).", "HSE06 single point, 3 runs (4 k-points, cell with vacuum): from 47 s to 2.2 min (both of those: 60 atoms) on 16 vCPUs, summing to 4.2 min.", "Together these used 10 vCPU-hours.", "These runs were for 4 cuts of its faces together."]}}